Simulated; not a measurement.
{"formula": "SnSeS", "space_group": "Pmn2_1", "property": "refractive index and optical absorption", "method": {"name": "r²SCAN+rVV10 by independent particles, moved to HSE06's gap, without excitons, local fields, phonons or spin–orbit coupling", "program": "dft", "known_error": "In our tests on 54 crystals with direct gaps over 1.2 eV, it missed the refractive index measured below the gap by 3% on average, while Abbe numbers were about a quarter too high, and absorption near the edge was often only half the measured."}, "notes": ["Local fields would lower the index and the absorption most for light polarised perpendicular to its layers. In our tests on four layered semiconductors, that index less the one within the layers was 0.2 to 0.6 too high, so a large birefringence may be half the real one, and a small one many times too small or of the wrong sign.", "The onsets share the error of HSE06's gap. In our tests on 150 semiconductors to which it gave 1 to 4 eV, HSE06 missed the measured gap by 0.3 eV on average, and was up to about 1 eV too narrow in ionic ones."], "caution": "Some of these results are doubtful; see the notes after them.", "structure": {"cell": {"a": 3.745, "b": 6.474, "c": 12.302}, "sites": [["Sn", "2a", 0, 0.0895, 0], ["Sn", "2a", 0, 0.4105, 0.4983], ["Se", "2a", 0, 0.0753, 0.3692], ["Se", "2a", 0, 0.7428, 0.6299], ["S", "2a", 0, 0.4205, 0.8821], ["S", "2a", 0, 0.7558, 0.1158]], "relaxed_in": "r²SCAN+rVV10", "starting_structure": "a calculated one from the Open Quantum Materials Database"}, "values": {"refractive_index_at_long_wavelengths": 2.84, "electronic_permittivity": 8.06, "refractive_index_at_589_nm": 3.22, "refractive_index_at_589_nm_by_polarisation": {"along a": 3.2, "along b": 3.21, "along c": 3.24}, "birefringence_at_long_wavelengths": 0.092, "birefringence_at_589_nm": 0.041, "abbe_number": null, "onset_of_direct_absorption_at_1_per_μm_eV": 1.98, "onset_above_band_gap_eV": 0.66, "onset_of_direct_absorption_at_10_per_μm_eV": 2.57, "direct_absorption_at_589_nm_per_μm": 1.6, "efficiency_of_an_ideal_solar_cell_0.5_μm_thick_by_direct_absorption_percent": 15.4}, "ground_state": {"method": "r²SCAN+rVV10", "program": "dft", "energy_above_hull_meV_per_atom": 8, "magnetic_order": "none"}, "notes_on_the_results": {"notes": ["Every transition is moved up by 0.41 eV, which makes the least direct gap 1.44 eV, as in HSE06. The band gap in HSE06 is 1.32 eV, and without phonons nothing is absorbed between the two.", "The transition across r²SCAN+rVV10's least direct gap, at Γ, is forbidden or nearly so: its Kane energy 2|p|²/m is under 0.01 eV. The first transition at that point whose mean Kane energy is 1 eV or more lies 0.94 eV higher.", "Direct absorption that is under 1 per μm, but can still matter in a thick piece, begins at the least direct gap of 1.44 eV.", "Some polarisation reaches 1 per μm at 1.88 eV, and at 2.05 eV all of them do, a spread of 0.17 eV. By axis, it is first reached at 1.88 eV along a, 2.05 eV along b and 1.96 eV along c.", "Up to 8 eV, the mean ε₂, smoothed by 0.1 eV, has peaks of 13 at 4.6 eV and 14 at 6.1 eV.", "Light of 589 nm lies above the direct gap, so the index there is the real part of a complex one, which we haven't tested and which can change fast with the wavelength. The mean index rises by 0.3370 from 656 to 486 nm, for an Abbe number of 6.6, which doesn't count, since the crystal absorbs at or near those wavelengths.", "Sunlight (AM1.5G) offers 35.4 mA/cm² above the band gap of 1.32 eV, of which a film 500 nm thick on a mirror, with no reflection at its front, absorbs 16.6 by direct transitions. With only the radiative loss of a perfect absorber with that gap, a film's efficiency would be 15.4%.", "The remaining notes are on the crystal's structure and ground state.", "The crystal's relaxation moved far from the starting structure.", "At its size, the gap in r²SCAN+rVV10 is typically 20 to 40% too narrow, by our tests, and can be under half the real one."]}, "run_times": {"this_property": ["HSE06 single point with band energies (12 atoms, 64 k-points, bands at 2 k-points): 65 s on 16 vCPUs (Intel Xeon).", "r²SCAN+rVV10 single point with independent-particle optics (12 atoms, 112 k-points, 56-point k-mesh for the optics, 127 bands, k·p interpolation between the k-points): 2.3 min on 4 vCPUs (Intel Xeon).", "r²SCAN+rVV10 single point with independent-particle optics (12 atoms, 112 k-points, 1 k-point for the optics, 19 empty bands): 88 s on 4 vCPUs (Intel Xeon).", "Together these used 32 vCPU-minutes."]}}